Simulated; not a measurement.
{"formula": "LaRh2Sb", "space_group": "Pnma", "property": "orbital make-up of the electronic states", "method": {"name": "r²SCAN, with Löwdin's projections of the states", "program": "our DFT code", "known_error": "In our tests on 61 crystals, our DFT code and VASP agreed within 0.05 eV on a centre and 1 point on a share nine times in ten, but another choice of orbitals often changes a share by 10 to 60% of itself, and typically moves a centre by 0.1 eV, or by 0.3 for an early metal's d and 0.7 for a metal's p."}, "notes": ["Our DFT code projects the states on free atoms' orbitals, made orthogonal by Löwdin's method, and our own script averages over energy, so counts and shares are approximate.", "A shell's centre is the mean energy of the middle 80% of its filled states, over all its element's atoms, and its marks are the means around their 10% and 90% points. Its count includes its share of the bonds, so a formally empty shell has one too.", "Energies are from the Fermi level, and states are counted down to −12 eV, or −17 for La 5d, Sb 5s and Sb 5p. A shell may have gaps between its marks, so its centre is a mean and needn't be a level. Weight in a distant band can pull a mark far out, and the centre too.", "Densities of states are of both spins, and are converged to about 5%, except beside narrow peaks and in dips. Those at the Fermi level are averaged over about 0.1 eV, so beside a steep edge they take in its tail.", "The rest of the states lies in shells that aren't named, such as most elements' outer s, or in no orbital, as between the atoms. Most metals' empty p shells aren't projected on, so their neighbours' counts and shares take in part of that weight.", "The d shell of La is wide enough to take in part of the neighbours' states, so its weight in the filled states and at the Fermi level can be too high.", "The f shell of La is empty in the free atom, so its count is mixed in from other states, and its weight in the filled states and at the Fermi level depends much on the projection.", "These states are calculated without spin–orbit coupling, which would split Sb 5p."], "structure": {"cell": {"a": 7.89, "b": 6.917, "c": 6.185}, "sites": [["La", "4c", 0.0347, 0.25, 0.1715], ["Rh", "8d", 0.1655, 0.0488, 0.5878], ["Sb", "4c", 0.3764, 0.25, 0.8299]], "relaxed_in": "r²SCAN", "starting_structure": "a calculated one from the Alexandria database"}, "values": {"filled_shells": {"La 5d": {"electrons_per_atom": 2.1, "centre_eV": -2.48, "lower_mark_eV": -6.5, "upper_mark_eV": -0.5}, "La 4f": {"electrons_per_atom": 0.2, "centre_eV": -1.67, "lower_mark_eV": -3.8, "upper_mark_eV": -0.3}, "Rh 4d": {"electrons_per_atom": 8.5, "centre_eV": -2.12, "lower_mark_eV": -4.1, "upper_mark_eV": -0.8}, "Sb 5s": {"electrons_per_atom": 1.4, "centre_eV": -10.26, "lower_mark_eV": -10.7, "upper_mark_eV": -7.2}, "Sb 5p": {"electrons_per_atom": 3.3, "centre_eV": -3.84, "lower_mark_eV": -5.4, "upper_mark_eV": -0.9}}, "states_at_the_fermi_level_per_eV_per_atom": 0.49, "mean_states_per_eV_per_atom_in_ranges_from_the_fermi_level": {"−1.5 to 0 eV": 1.22, "−0.3 to 0 eV": 0.71, "0 to 0.3 eV": 0.32, "0 to 1.5 eV": 0.42}, "shares_at_the_fermi_level_percent": {"Rh 4d": 51, "Sb 5p": 17, "La 5d": 16, "La 4f": 3, "Sb 5s": 1, "the rest": 12}, "states_at_the_fermi_level_per_eV_per_atom_of_its_element": {"La 5d": 0.32, "La 4f": 0.055, "Rh 4d": 0.5, "Sb 5s": 0.017, "Sb 5p": 0.33}}, "ground_state": {"method": "r²SCAN", "program": "our DFT code", "energy_above_hull_meV_per_atom": 5, "magnetic_order": "none"}, "notes_on_the_results": {"notes": ["Within 1.5 eV of the Fermi level the density of states, per eV and atom and averaged over about 0.1 eV, is highest (1.92) at −1.20 eV. Within 1.5 eV of the Fermi level it is lowest (0.28) at +0.25 eV."]}, "run_times": {"this_property": ["Our DFT code, r²SCAN single point with density of states (16 atoms, 150 k-points, 990-point k-mesh for the density of states): 62 s on 16 vCPUs (AMD EPYC)."]}}